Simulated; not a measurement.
{"series": "Mn (in place of Ru) paired with another guest in Ru", "what_changes": "the other guest", "about": "These values are gathered from the members' own records, and the series may have further members that aren't given here. A pair of members is compared in the methods that have both. The methods disagree on it if two put it in opposite orders, each by more than any stated margin, and it's otherwise too close to tell if one is within that margin. Signs are counted likewise. A percentage is null where the mean size is within the margin. Agreement between methods doesn't show that they're right.", "quantities": [{"quantity": "the greatest binding energy among the forms calculated, positive where the two attract, in eV", "methods_and_checks": ["Plane-wave PAW DFT in VASP 6.6.1, at 0 K and with no zero-point energy, in one periodic supercell of the ideal crystal. The learned potential PET-MAD proposed starts, and r²SCAN relaxed them. PBEsol and RPBE are single points on those structures, scaled to each one's own volume, and might themselves prefer others. All three share r²SCAN's corrections for a denser k-mesh and for elastic images. Against five measured pairs of substitutional metals in Cu and Ag, r²SCAN's mean error is 0.03 eV (29%), and it missed our mark on their differences, so close members may be out of order. It binds six measured pairs with interstitial guests in Nb and Ta 8 to 80% too weakly, which met our mark for two interstitials, and missed it for an interstitial with a substitutional guest. Compounds haven't been checked. In three tests in Al and Cu, a larger cell moved r²SCAN's values by 0.001 to 0.08 eV (2 to 60%)."], "members": [{"member": "C (between the sites)", "note": "r²SCAN's are 1.97 Å apart. Its own record lists doubts.", "r²SCAN": 0.311, "PBEsol": 0.392, "RPBE": 0.312}, {"member": "H (between the sites)", "note": "r²SCAN's are 1.91 Å apart. Its own record lists doubts.", "r²SCAN": 0.094, "PBEsol": 0.113, "RPBE": 0.092}, {"member": "Mn (in place of Ru)", "note": "r²SCAN's are 2.67 Å apart. Its own record lists doubts.", "r²SCAN": 0.097, "PBEsol": 0.014, "RPBE": 0.039}, {"member": "N (between the sites)", "note": "r²SCAN's are 1.90 Å apart. Its own record lists doubts.", "r²SCAN": 0.556, "PBEsol": 0.588, "RPBE": 0.522}, {"member": "O (between the sites)", "note": "r²SCAN's are 1.77 Å apart. Its own record lists doubts.", "r²SCAN": 0.908, "PBEsol": 1.081, "RPBE": 0.934}], "agreement": {"margin": 0.02, "all methods": {"on_each_member's_sign": {"agree": 4, "disagree": 0, "too_close_to_tell": 1}, "on_each_pair's_order": {"agree": 9, "disagree": 0, "too_close_to_tell": 1}}, "PBEsol against r²SCAN": {"on_each_member's_sign": {"agree": 4, "disagree": 0, "too_close_to_tell": 1}, "on_each_pair's_order": {"agree": 9, "disagree": 0, "too_close_to_tell": 1}, "mean_difference": 0.0444, "mean_absolute_difference_as_percent_of_the_mean_size": 19.7, "mean_absolute_difference_in_changes_between_members_as_percent_of_their_mean_size": 27.5}, "RPBE against r²SCAN": {"on_each_member's_sign": {"agree": 5, "disagree": 0}, "on_each_pair's_order": {"agree": 9, "disagree": 0, "too_close_to_tell": 1}, "mean_difference": -0.0134, "mean_absolute_difference_as_percent_of_the_mean_size": 6.2, "mean_absolute_difference_in_changes_between_members_as_percent_of_their_mean_size": 9.7}}}, {"quantity": "the binding energy of the closest form calculated (r²SCAN's lowest of any within 0.15 Å of the least distance), positive where the two attract, in eV", "methods_and_checks": ["Plane-wave PAW DFT in VASP 6.6.1, at 0 K and with no zero-point energy, in one periodic supercell of the ideal crystal. The learned potential PET-MAD proposed starts, and r²SCAN relaxed them. PBEsol and RPBE are single points on those structures, scaled to each one's own volume, and might themselves prefer others. All three share r²SCAN's corrections for a denser k-mesh and for elastic images. Against five measured pairs of substitutional metals in Cu and Ag, r²SCAN's mean error is 0.03 eV (29%), and it missed our mark on their differences, so close members may be out of order. It binds six measured pairs with interstitial guests in Nb and Ta 8 to 80% too weakly, which met our mark for two interstitials, and missed it for an interstitial with a substitutional guest. Compounds haven't been checked. In three tests in Al and Cu, a larger cell moved r²SCAN's values by 0.001 to 0.08 eV (2 to 60%)."], "members": [{"member": "C (between the sites)", "note": "r²SCAN's are 1.97 Å apart. Its own record lists doubts.", "r²SCAN": 0.311, "PBEsol": 0.392, "RPBE": 0.312}, {"member": "H (between the sites)", "note": "r²SCAN's are 1.91 Å apart. Its own record lists doubts.", "r²SCAN": 0.094, "PBEsol": 0.113, "RPBE": 0.092}, {"member": "Mn (in place of Ru)", "note": "r²SCAN's are 2.67 Å apart. Its own record lists doubts.", "r²SCAN": 0.097, "PBEsol": -0.028, "RPBE": 0.039}, {"member": "N (between the sites)", "note": "r²SCAN's are 1.90 Å apart. Its own record lists doubts.", "r²SCAN": 0.556, "PBEsol": 0.588, "RPBE": 0.522}, {"member": "O (between the sites)", "note": "r²SCAN's are 1.77 Å apart. Its own record lists doubts.", "r²SCAN": 0.908, "PBEsol": 1.081, "RPBE": 0.934}], "agreement": {"margin": 0.02, "all methods": {"on_each_member's_sign": {"agree": 4, "disagree": 1}, "on_each_pair's_order": {"agree": 9, "disagree": 0, "too_close_to_tell": 1}}, "PBEsol against r²SCAN": {"on_each_member's_sign": {"agree": 4, "disagree": 1}, "on_each_pair's_order": {"agree": 9, "disagree": 0, "too_close_to_tell": 1}, "mean_difference": 0.036, "mean_absolute_difference_as_percent_of_the_mean_size": 21.9, "mean_absolute_difference_in_changes_between_members_as_percent_of_their_mean_size": 31.5}, "RPBE against r²SCAN": {"on_each_member's_sign": {"agree": 5, "disagree": 0}, "on_each_pair's_order": {"agree": 9, "disagree": 0, "too_close_to_tell": 1}, "mean_difference": -0.0134, "mean_absolute_difference_as_percent_of_the_mean_size": 6.2, "mean_absolute_difference_in_changes_between_members_as_percent_of_their_mean_size": 9.7}}}]}